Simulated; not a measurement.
{"formula": "Zn3BeO4", "space_group": "Pmn2_1", "property": "shifts of the vibrations at Γ with pressure", "method": {"name": "harmonic modes at Γ, from force constants by perturbation theory in r²SCAN, in cells with 2% less and more volume, with the shape and atoms relaxed", "program": "The DFT code, with our own scripts for the modes and their slopes", "known_error": "In our tests on 14 insulators without moments, half of 62 measured slopes, all under 10 cm⁻¹ per GPa, were met within 0.4, and nine in ten within 1.1."}, "notes": ["A Grüneisen parameter is −d ln ν/d ln V, and a slope is that times the frequency over the bulk modulus, both at zero pressure and 0 K.", "In our tests, two codes' Grüneisen parameters differed by up to 0.15 for lines above 170 cm⁻¹, and mostly by up to 0.4 for those from 90 to 150, and none under 90 was compared. For a line near 90 cm⁻¹ that pressure softens fast, they were −5.9 and −4.4.", "Polar modes are taken at their transverse frequencies.", "The remaining notes are on the crystal's structure and ground state.", "The gap of an oxide of Zn, Cd, In or tetravalent Sn in r²SCAN is often half the real one."], "caution": "The crystal's structure or ground state is in some doubt; see the notes after the results.", "structure": {"cell": {"a": 6.163, "b": 5.35, "c": 5.011}, "sites": [["Zn", "2a", 0, 0.1536, 0], ["Zn", "4b", 0.2476, 0.3283, 0.4979], ["Be", "2a", 0, 0.8273, 0.4966], ["O", "2a", 0, 0.1199, 0.6066], ["O", "2a", 0, 0.8229, 0.1689], ["O", "4b", 0.2231, 0.6817, 0.6047]], "relaxed_in": "r²SCAN", "starting_structure": "a calculated one from the Alexandria database"}, "values": {"highest_mode_slope_cm-1_per_GPa": 7.6, "highest_mode_gruneisen_parameter": 1.74, "least_gruneisen_parameter_of_modes_from_50_cm-1": -1.3, "modes": [{"frequency_cm-1": 98, "symmetry": "A2", "allowed_in": "Raman", "gruneisen_parameter": -1.3, "slope_cm-1_per_GPa": -0.8, "kinetic_energy_and_motion": "Zn 87%"}, {"frequency_cm-1": 107, "symmetry": "A1", "allowed_in": "Raman and infrared", "gruneisen_parameter": -0.9, "slope_cm-1_per_GPa": -0.6, "kinetic_energy_and_motion": "Zn 87%"}, {"frequency_cm-1": 120, "symmetry": "A2", "allowed_in": "Raman", "gruneisen_parameter": -0.7, "slope_cm-1_per_GPa": -0.5, "kinetic_energy_and_motion": "Zn 81%, O 16%"}, {"frequency_cm-1": 136, "symmetry": "B2", "allowed_in": "Raman and infrared", "gruneisen_parameter": 0.4, "slope_cm-1_per_GPa": 0.3, "kinetic_energy_and_motion": "Zn 93%"}, {"frequency_cm-1": 136, "symmetry": "B1", "allowed_in": "Raman and infrared", "gruneisen_parameter": -0.3, "slope_cm-1_per_GPa": -0.3, "kinetic_energy_and_motion": "Zn 90%"}, {"frequency_cm-1": 139, "symmetry": "A2", "allowed_in": "Raman", "gruneisen_parameter": 0.2, "slope_cm-1_per_GPa": 0.2, "kinetic_energy_and_motion": "Zn 90%"}, {"frequency_cm-1": 159, "symmetry": "B1", "allowed_in": "Raman and infrared", "gruneisen_parameter": 0.3, "slope_cm-1_per_GPa": 0.3, "kinetic_energy_and_motion": "Zn 92%"}, {"frequency_cm-1": 164, "symmetry": "A1", "allowed_in": "Raman and infrared", "gruneisen_parameter": -0.2, "slope_cm-1_per_GPa": -0.2, "kinetic_energy_and_motion": "Zn 86%"}, {"frequency_cm-1": 182, "symmetry": "A2", "allowed_in": "Raman", "gruneisen_parameter": 0.69, "slope_cm-1_per_GPa": 0.8, "kinetic_energy_and_motion": "Zn 95%"}, {"frequency_cm-1": 188, "symmetry": "B2", "allowed_in": "Raman and infrared", "gruneisen_parameter": -0.07, "slope_cm-1_per_GPa": -0.1, "kinetic_energy_and_motion": "Zn 77%, O 17%"}, {"frequency_cm-1": 194, "symmetry": "B1", "allowed_in": "Raman and infrared", "gruneisen_parameter": 0.75, "slope_cm-1_per_GPa": 0.9, "kinetic_energy_and_motion": "Zn 94%"}, {"frequency_cm-1": 196, "symmetry": "A1", "allowed_in": "Raman and infrared", "gruneisen_parameter": 0.67, "slope_cm-1_per_GPa": 0.8, "kinetic_energy_and_motion": "Zn 91%"}, {"frequency_cm-1": 197, "symmetry": "B2", "allowed_in": "Raman and infrared", "gruneisen_parameter": 0.26, "slope_cm-1_per_GPa": 0.3, "kinetic_energy_and_motion": "Zn 91%"}, {"frequency_cm-1": 219, "symmetry": "A1", "allowed_in": "Raman and infrared", "gruneisen_parameter": 0.62, "slope_cm-1_per_GPa": 0.8, "kinetic_energy_and_motion": "Zn 92%"}, {"frequency_cm-1": 227, "symmetry": "B2", "allowed_in": "Raman and infrared", "gruneisen_parameter": 0.87, "slope_cm-1_per_GPa": 1.2, "kinetic_energy_and_motion": "Zn 95%"}, {"frequency_cm-1": 349, "symmetry": "B1", "allowed_in": "Raman and infrared", "gruneisen_parameter": 1.72, "slope_cm-1_per_GPa": 3.6, "kinetic_energy_and_motion": "O 63%, Zn 29%; shifts BeO₄ groups"}, {"frequency_cm-1": 350, "symmetry": "A1", "allowed_in": "Raman and infrared", "gruneisen_parameter": 1.88, "slope_cm-1_per_GPa": 4.0, "kinetic_energy_and_motion": "O 61%, Zn 31%; shifts BeO₄ groups"}, {"frequency_cm-1": 358, "symmetry": "B2", "allowed_in": "Raman and infrared", "gruneisen_parameter": 1.55, "slope_cm-1_per_GPa": 3.4, "kinetic_energy_and_motion": "O 65%, Zn 26%; shifts BeO₄ groups"}, {"frequency_cm-1": 372, "symmetry": "A2", "allowed_in": "Raman", "gruneisen_parameter": 1.69, "slope_cm-1_per_GPa": 3.8, "kinetic_energy_and_motion": "O 71%, Zn 19%; shifts BeO₄ groups"}, {"frequency_cm-1": 408, "symmetry": "A1", "allowed_in": "Raman and infrared", "gruneisen_parameter": 1.54, "slope_cm-1_per_GPa": 3.8, "kinetic_energy_and_motion": "O 67%, Zn 20%; shifts BeO₄ groups"}, {"frequency_cm-1": 419, "symmetry": "B2", "allowed_in": "Raman and infrared", "gruneisen_parameter": 1.51, "slope_cm-1_per_GPa": 3.8, "kinetic_energy_and_motion": "O 67%, Zn 22%; shifts BeO₄ groups"}, {"frequency_cm-1": 428, "symmetry": "A2", "allowed_in": "Raman", "gruneisen_parameter": 1.61, "slope_cm-1_per_GPa": 4.2, "kinetic_energy_and_motion": "O 88%; turns BeO₄ groups"}, {"frequency_cm-1": 440, "symmetry": "A1", "allowed_in": "Raman and infrared", "gruneisen_parameter": 1.4, "slope_cm-1_per_GPa": 3.7, "kinetic_energy_and_motion": "O 88%; turns BeO₄ groups"}, {"frequency_cm-1": 446, "symmetry": "B2", "allowed_in": "Raman and infrared", "gruneisen_parameter": 1.7, "slope_cm-1_per_GPa": 4.6, "kinetic_energy_and_motion": "O 90%; turns BeO₄ groups"}, {"frequency_cm-1": 455, "symmetry": "A2", "allowed_in": "Raman", "gruneisen_parameter": 1.37, "slope_cm-1_per_GPa": 3.8, "kinetic_energy_and_motion": "O 89%; turns BeO₄ groups"}, {"frequency_cm-1": 456, "symmetry": "B1", "allowed_in": "Raman and infrared", "gruneisen_parameter": 1.63, "slope_cm-1_per_GPa": 4.5, "kinetic_energy_and_motion": "O 90%; turns BeO₄ groups"}, {"frequency_cm-1": 497, "symmetry": "A2", "allowed_in": "Raman", "gruneisen_parameter": 1.55, "slope_cm-1_per_GPa": 4.7, "kinetic_energy_and_motion": "O 90%; bends BeO₄ groups"}, {"frequency_cm-1": 498, "symmetry": "B1", "allowed_in": "Raman and infrared", "gruneisen_parameter": 1.47, "slope_cm-1_per_GPa": 4.4, "kinetic_energy_and_motion": "O 97%; turns BeO₄ groups"}, {"frequency_cm-1": 499, "symmetry": "A1", "allowed_in": "Raman and infrared", "gruneisen_parameter": 1.39, "slope_cm-1_per_GPa": 4.2, "kinetic_energy_and_motion": "O 96%; bends BeO₄ groups"}, {"frequency_cm-1": 517, "symmetry": "B2", "allowed_in": "Raman and infrared", "gruneisen_parameter": 1.35, "slope_cm-1_per_GPa": 4.2, "kinetic_energy_and_motion": "O 93%; bends BeO₄ groups"}, {"frequency_cm-1": 519, "symmetry": "B1", "allowed_in": "Raman and infrared", "gruneisen_parameter": 1.34, "slope_cm-1_per_GPa": 4.2, "kinetic_energy_and_motion": "O 95%; bends BeO₄ groups"}, {"frequency_cm-1": 530, "symmetry": "A1", "allowed_in": "Raman and infrared", "gruneisen_parameter": 1.32, "slope_cm-1_per_GPa": 4.2, "kinetic_energy_and_motion": "O 94%; bends BeO₄ groups"}, {"frequency_cm-1": 536, "symmetry": "B2", "allowed_in": "Raman and infrared", "gruneisen_parameter": 1.03, "slope_cm-1_per_GPa": 3.3, "kinetic_energy_and_motion": "O 92%; bends BeO₄ groups"}, {"frequency_cm-1": 554, "symmetry": "B1", "allowed_in": "Raman and infrared", "gruneisen_parameter": 1.31, "slope_cm-1_per_GPa": 4.4, "kinetic_energy_and_motion": "O 95%; bends BeO₄ groups"}, {"frequency_cm-1": 562, "symmetry": "A1", "allowed_in": "Raman and infrared", "gruneisen_parameter": 1.33, "slope_cm-1_per_GPa": 4.5, "kinetic_energy_and_motion": "O 92%; bends BeO₄ groups"}, {"frequency_cm-1": 562, "symmetry": "A2", "allowed_in": "Raman", "gruneisen_parameter": 1.84, "slope_cm-1_per_GPa": 6.3, "kinetic_energy_and_motion": "O 88%; stretches Zn–O"}, {"frequency_cm-1": 572, "symmetry": "B2", "allowed_in": "Raman and infrared", "gruneisen_parameter": 1.11, "slope_cm-1_per_GPa": 3.8, "kinetic_energy_and_motion": "O 96%; bends BeO₄ groups"}, {"frequency_cm-1": 614, "symmetry": "A1", "allowed_in": "Raman and infrared", "gruneisen_parameter": 1.4, "slope_cm-1_per_GPa": 5.2, "kinetic_energy_and_motion": "O 98%; stretches Be–O symmetrically"}, {"frequency_cm-1": 629, "symmetry": "B2", "allowed_in": "Raman and infrared", "gruneisen_parameter": 1.3, "slope_cm-1_per_GPa": 4.9, "kinetic_energy_and_motion": "O 97%; stretches Be–O symmetrically"}, {"frequency_cm-1": 649, "symmetry": "B1", "allowed_in": "Raman and infrared", "gruneisen_parameter": 1.92, "slope_cm-1_per_GPa": 7.5, "kinetic_energy_and_motion": "Be 87%; stretches Be–O antisymmetrically"}, {"frequency_cm-1": 680, "symmetry": "A1", "allowed_in": "Raman and infrared", "gruneisen_parameter": 1.66, "slope_cm-1_per_GPa": 6.8, "kinetic_energy_and_motion": "Be 78%, O 21%; stretches Be–O antisymmetrically"}, {"frequency_cm-1": 694, "symmetry": "B2", "allowed_in": "Raman and infrared", "gruneisen_parameter": 1.82, "slope_cm-1_per_GPa": 7.6, "kinetic_energy_and_motion": "Be 80%, O 20%; stretches Be–O antisymmetrically"}, {"frequency_cm-1": 700, "symmetry": "A1", "allowed_in": "Raman and infrared", "gruneisen_parameter": 1.83, "slope_cm-1_per_GPa": 7.7, "kinetic_energy_and_motion": "Be 80%, O 20%; stretches Be–O antisymmetrically"}, {"frequency_cm-1": 707, "symmetry": "A2", "allowed_in": "Raman", "gruneisen_parameter": 1.42, "slope_cm-1_per_GPa": 6.1, "kinetic_energy_and_motion": "Be 68%, O 31%; stretches Be–O antisymmetrically"}, {"frequency_cm-1": 721, "symmetry": "B2", "allowed_in": "Raman and infrared", "gruneisen_parameter": 1.74, "slope_cm-1_per_GPa": 7.6, "kinetic_energy_and_motion": "Be 81%, O 19%; stretches Be–O antisymmetrically"}], "bulk_modulus_GPa": 166, "percent_change_of_axes_for_1_percent_of_volume": {"a": 0.36, "b": 0.34, "c": 0.3}}, "ground_state": {"method": "r²SCAN", "program": "dft", "energy_above_hull_meV_per_atom": 23, "magnetic_order": "none"}, "notes_on_the_results": {"notes": ["A separate calculation of its harmonic spectrum, by frozen waves, found no imaginary mode at its own wavevectors.", "The remaining notes are on the crystal's structure and ground state.", "Learned potentials relaxed some other structures of this formula and put them higher, and DFT didn't calculate them, so one may still be lower."]}, "run_times": {"this_property": ["r²SCAN relaxation in a fixed cell, 6 runs (16 atoms, 240 k-points): from 8 s (1 step) to 21 s (4 steps) on 16 vCPUs (AMD EPYC), summing to 96 s.", "r²SCAN DFPT Γ-point phonons with their ground state, 3 runs (16 atoms, 96 k-points): 33 to 38 s each on 16 vCPUs (AMD EPYC), summing to 1.8 min.", "Together these used 54 vCPU-minutes."]}}